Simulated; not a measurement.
{"formula": "BaGa2Se4", "space_group": "Cccm", "property": "Seebeck coefficient against doping and temperature", "of": {"carriers": "electrons"}, "method": {"name": "Boltzmann equation at a constant relaxation time, on HSE06's bands with spin–orbit coupling, as our own script fitted them to its levels and r²SCAN's", "program": "The DFT code and BoltzTraP2 26.3.1", "known_error": "In our only tests with gaps over 1 eV in r²SCAN, on three oxides and TiCoSb, whose gaps reach 2.2 eV, it fell short of all 14 measured coefficients, typically by a third. Our checks add no k-points between the lines that a note describes, so a value can occasionally be off by several times what they show, above all where many bands cross near an edge, as in a supercell."}, "notes": ["Each mass is that of one parabolic band with as many electrons and the same conductivity or Seebeck coefficient.", "The values without an axis are for grains of all orientations side by side.", "While one sign of carrier conducts, the coefficient depends on how the relaxation time changes with energy, and not on its length. The second set of values has scattering in proportion to the density of states, which in doped crystals missed measurements by more, nearly always falling short, and sometimes had the wrong sign.", "Doping only moves the Fermi level in the static crystal's bands, which is crude at 10²¹ per cm³. Phonon drag and polarons are left out, and whether the crystal can be so doped or so heated isn't calculated.", "The remaining notes are on the crystal's structure and ground state.", "The gap in r²SCAN+rVV10 is typically 20 to 30% too narrow, by our tests."], "values": {"net_doping_per_cm3": [1e+18, 1e+19, 1e+20, 1e+21], "seebeck_coefficient_microvolt_per_K": {"300 K": [-363, -177, -52, null], "600 K": [-456, -263, -109, null], "900 K": [-522, -327, -160, null]}, "seebeck_coefficient_with_scattering_by_density_of_states_microvolt_per_K": {"300 K": [-318, -136, -26, null], "600 K": [-402, -210, -51, null], "900 K": [-452, -256, -80, null]}, "seebeck_coefficient_by_axis_microvolt_per_K": {"a": {"300 K": [-363, -177, -53, null], "600 K": [-458, -265, -116, null], "900 K": [-529, -335, -170, null]}, "b": {"300 K": [-363, -177, -51, null], "600 K": [-455, -261, -103, null], "900 K": [-516, -321, -150, null]}, "c": {"300 K": [-363, null, -52, null], "600 K": [-456, -262, -106, null], "900 K": [-520, -325, -158, null]}}, "conductivity_over_relaxation_time_1e18_per_ohm_m_s": {"300 K": [0.076, 0.75, 6.8, null], "600 K": [0.072, 0.72, 6.6, null], "900 K": [0.068, 0.67, 6.2, null]}, "conductivity_over_relaxation_time_by_axis_1e18_per_ohm_m_s": {"a": {"300 K": [0.082, 0.81, 7.4, null], "600 K": [0.079, 0.78, 7.3, null], "900 K": [0.075, 0.75, 7.1, null]}, "b": {"300 K": [0.07, 0.69, 6.3, null], "600 K": [0.067, 0.66, 6.0, null], "900 K": [0.062, 0.61, 5.5, null]}, "c": {"300 K": [0.075, null, 6.7, null], "600 K": [0.072, 0.71, 6.5, null], "900 K": [0.067, 0.66, 6.1, null]}}, "fermi_level_above_the_conduction_band_bottom_eV": {"300 K": [-0.04, 0.03, 0.2, null], "600 K": [-0.14, -0.02, 0.19, null], "900 K": [-0.27, -0.08, 0.15, null]}, "conductivity_mass_in_electron_masses": {"300 K": [0.37, 0.38, 0.41, null], "600 K": [0.39, 0.39, 0.43, null], "900 K": [0.42, 0.42, 0.45, null]}, "seebeck_mass_in_electron_masses": {"300 K": [0.36, 0.36, 0.38, null], "600 K": [0.38, 0.38, 0.43, null], "900 K": [0.42, 0.42, 0.48, null]}, "highest_power_factor_over_relaxation_time_1e10_W_per_m_K2_s": {"300 K": 3.6, "600 K": 12, "900 K": 21}, "doping_at_that_power_factor_per_cm3": {"300 K": 4e+20, "600 K": 4e+20, "900 K": 4e+20}, "seebeck_coefficient_at_that_power_factor_microvolt_per_K": {"300 K": -40, "600 K": -70, "900 K": -99}, "with_a_coefficient_of_at_least_100_microvolt_per_K": {"highest_power_factor_over_relaxation_time_1e10_W_per_m_K2_s": {"300 K": 2.5, "600 K": 8.2, "900 K": 21}, "doping_at_that_power_factor_per_cm3": {"300 K": 2e+19, "600 K": 1e+20, "900 K": 4e+20}, "seebeck_coefficient_at_that_power_factor_microvolt_per_K": {"300 K": -134, "600 K": -100, "900 K": -101}}, "gap_of_these_bands_eV": 2.66}, "structure": {"cell": {"a": 6.269, "b": 11.285, "c": 11.334}, "sites": [["Ba", "4a", 0, 0, 0.25], ["Ga", "8l", 0.0007, 0.2573, 0], ["Se", "8k", 0.25, 0.25, 0.163], ["Se", "8l", 0.2405, 0.9131, 0]], "relaxed_in": "r²SCAN+rVV10", "starting_structure": "a calculated one from the Materials Project"}, "ground_state": {"method": "r²SCAN+rVV10", "program": "dft", "energy_above_hull_meV_per_atom": 0, "magnetic_order": "none"}, "notes_on_the_results": {"notes": ["The bands are r²SCAN's, corrected by a fit to HSE06's own levels at 37 k-points. Near the edges the fit misses a point that is left out of it by about 4 meV, on average.", "The bands have a gap of 2.66 eV, against a gap of 2.11 eV in r²SCAN with spin–orbit coupling.", "Within 0.3 eV of their bottom, the conduction bands have minima at the zone-boundary point k = (0, 1, 0) (one valley). Here k is in the reciprocal axes of the conventional cell. Valleys with a barrier of under 15 meV between them count as one. Where two bands cross, the interpolation can make the crossing look like a valley.", "The sums count the calculated bands' states within 1.2 eV of the band edges, with BoltzTraP2's limit on the Fermi function's argument (fd._FD_XMAX) set to 60. For the second set, our script finds the mean squared velocity at each energy in bins of 0.005 meV, on up to eight randomly shifted k-meshes.", "BoltzTraP2 interpolated the bands from 321 k-points that symmetry leaves distinct, and misses further points near the edges by about 1 meV. The crystal's lattice planes lie up to 11.3 Å apart, so each k-point near a band edge was put on a line of 12 across the zone, at right angles to those planes. As a check, the sums were repeated with lines of half as many, and with a Fourier series that is smoother from one line to the next, each time with other random shifts. That changes the given tables of Seebeck coefficients and conductivities by 4% or less, with a coefficient's size taken as at least 86 μV/K and at most 500. Any that it changes by over 5%, or doesn't give, is null, as is an axis's coefficient wherever its conductivity is. So is any mass or power factor that rests on one, or itself changes by over 10%, or whose best doping isn't settled.", "A Seebeck coefficient is also null where the Fermi level would lie over 0.5 eV beyond the gap, which wasn't calculated.", "The highest power factor is sought among the dopings of 10¹⁷ to 10²¹ per cm³ that give the coefficient the carriers' own sign, and leave the Fermi level within 0.5 eV of the gap. At 300, 600 and 900 K its coefficient is under 100 μV/K in size, so the carriers' own conduction of heat would leave a poor thermoelectric."]}, "run_times": {"this_property": ["r²SCAN single point, 2 runs (14 atoms): 8 s (24 k-points) and 24 s (108 k-points) on 4 vCPUs.", "r²SCAN single point with band energies, 3 runs (14 atoms, 24 k-points): from 9 s (bands at 6 k-points) to 20 s (bands at 50 k-points) on 4 vCPUs, summing to 45 s.", "r²SCAN+SOC single point with band energies, 6 runs (14 atoms, 24 k-points): from 18 s (bands at 7 k-points) to 51 s (bands at 80 k-points) on 16 vCPUs (AMD EPYC), summing to 2.9 min.", "Gaussian-process model of a hybrid's correction to the bands, 3 runs: 1 to 2 s each on 4 vCPUs (AMD EPYC), summing to 5 s.", "HSE06+SOC single point with band energies, 5 runs (14 atoms, 16 k-points, bands at 6 k-points, light settings): 64 to 78 s each on 32 vCPUs (AMD EPYC), summing to 6.2 min.", "r²SCAN+SOC single point with band energies, 3 runs (14 atoms, 24 k-points): from 2.3 min (bands at 64 k-points) to 2.5 min (bands at 63 k-points) on 16 vCPUs (Intel Xeon), summing to 7.1 min.", "BoltzTraP2, band interpolation and Boltzmann transport, 3 runs (14 atoms, 12 bands): from 9 s (321 irreducible k-points) to 11 s (229 irreducible k-points) on 4 vCPUs (AMD EPYC), summing to 31 s.", "BoltzTraP2, band interpolation and search for valleys (14 atoms, 12 bands, 136 irreducible k-points): 2 s on 4 vCPUs (AMD EPYC).", "Together these used 6.1 vCPU-hours."]}}